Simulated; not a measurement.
{"formula": "LaCr2Si2C", "space_group": "P4/mmm", "property": "altermagnetism and spin splitting", "method": {"name": "r²SCAN", "program": "dft", "known_error": "Its classing of a given order agreed with a second analysis for all 137 antiferromagnets in our tests, so it is as sure as the calculated order and structure."}, "notes": ["The remaining notes are on the crystal's structure and ground state.", "r²SCAN puts the magnetic metals Cr, Fe and Co too low in energy beside many of their compounds, so one that has been made can seem unstable, most of all where that element is among its competing phases.", "r²SCAN can give a metal moments that are too large, or that the real one lacks, and can choose the wrong order."], "structure": {"cell": {"a": 4.017, "c": 5.572}, "sites": [["La", "1a", 0, 0, 0], ["Cr", "2e", 0, 0.5, 0.5], ["Si", "2h", 0.5, 0.5, 0.2287], ["C", "1b", 0, 0, 0.5]], "relaxed_in": "r²SCAN", "starting_structure": "a calculated one from the Materials Project"}, "values": {"is_altermagnet": false, "largest_spin_moment_within_a_sphere_μB": 1.54, "best_other_order_less_best_altermagnet_meV_per_magnetic_atom": -163}, "ground_state": {"method": "r²SCAN", "program": "dft", "energy_above_hull_meV_per_atom": 26, "magnetic_order": "antiferromagnetic"}, "notes_on_the_results": {"notes": ["In the calculated order, spins are parallel out to 4.02 Å, and opposed in all of the Cr–Cr pairs at 5.57 Å and in none at 5.68 Å. The real crystal's pattern can be another.", "It isn't an altermagnet, since a translation takes one spin's atoms to the other's, which makes the two spins' bands the same at every k-point. Of the orders that were searched, the best altermagnet lies 163 meV per Cr higher. That compares the best order of each sort on the structure and k-points of the search's rougher runs, and so leaves out what each gains by relaxing."]}}